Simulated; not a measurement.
{"formula": "CoRh4Al5", "space_group": "P4/mmm", "property": "Bader charges", "method": {"name": "r²SCAN, with Bader's analysis of the density", "program": "our DFT code", "known_error": "In our tests on over 100 crystals, our DFT code's and VASP's mean charges of an element differed by 0.01 e in the median, and by about 0.3 e at most, in perchlorates, where our DFT code's match a calculation with all the electrons."}, "notes": ["Sites are numbered by element in the order of the structure's list, and are given only where an element's atoms differ by 0.05 e or more.", "A Bader charge is not an oxidation state: in a salt it's usually smaller, and in an alloy it also counts how the atoms share the space.", "Our own script averages the atoms' charges, and gives any maximum of the density on a bond between two like atoms of a non-metal or metalloid to those atoms.", "Electrons between the atoms, as in an electride, count as an atom's unless the density has a maximum there.", "The remaining notes are on the crystal's structure and ground state.", "r²SCAN puts the magnetic metals Cr, Fe and Co too low in energy beside many of their compounds, so one that has been made can seem unstable, most of all where that element is among its competing phases.", "r²SCAN can give a metal moments that are too large, or that the real one lacks, and can choose the wrong order."], "caution": "The crystal's structure or ground state is in some doubt; see the notes after the results.", "values": {"mean_charges_e": {"Co": -1.87, "Rh": -2.11, "Al": 2.06}, "charges_of_unlike_sites_e": {"Al1": 2.11, "Al2": 1.98, "Al3": 2.11}, "mean_basin_volumes_Å3": {"Co": 17.9, "Rh": 21.3, "Al": 5.1}}, "structure": {"cell": {"a": 2.959, "c": 14.687}, "sites": [["Co", "1a", 0, 0, 0], ["Rh", "2g", 0, 0, 0.1951], ["Rh", "2g", 0, 0, 0.3984], ["Al", "1d", 0.5, 0.5, 0.5], ["Al", "2h", 0.5, 0.5, 0.0915], ["Al", "2h", 0.5, 0.5, 0.2956]], "relaxed_in": "r²SCAN", "starting_structure": "a calculated one from the Alexandria database"}, "ground_state": {"method": "r²SCAN", "program": "our DFT code", "energy_above_hull_meV_per_atom": 2, "magnetic_order": "ferromagnetic", "kind_of_order_is_decided_in_this_method": false}, "notes_on_the_results": {"notes": ["The remaining notes are on the crystal's structure and ground state.", "The magnetic order is undecided, since the lowest states are too close to rank with confidence."]}, "run_times": {"this_property": ["Our DFT code, r²SCAN single point with Bader charges (10 atoms, 968 k-points, spin-polarised): 42 s on 16 vCPUs (AMD EPYC)."]}}